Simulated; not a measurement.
{"formula": "MnWO4", "space_group": "P2/c", "property": "the elastic constants, and the bulk, shear and Young's moduli, in a hybrid", "method": {"name": "small strains in a hybrid, starting from the crystal as relaxed in PBE0", "program": "dft", "run_in": "PBE0", "as_run": ["The DFT code strained the relaxed crystal in PBE0. Its stresses aren't corrected for its coarse k-mesh, since r²SCAN may not hold this insulator's state."], "in_general": "The crystal is strained slightly along each independent direction, in the hybrid that relaxed it and its own magnetic order. Each cell's atoms are relaxed on a coarse k-mesh, and r²SCAN's change of stress on a fine one corrects for that, except in a magnetic or correlated insulator, or where a strain nearly closes r²SCAN's gap. The moduli are Hill's means at 0 K. The DFT code relaxes the crystal and each strained cell's atoms, and gives the stresses. Our own scripts combine them and fit the constants."}, "notes": ["The DFT code strained the relaxed crystal in PBE0. Its stresses aren't corrected for its coarse k-mesh, since r²SCAN may not hold this insulator's state."], "structure": {"cell": {"a": 4.825, "b": 5.788, "c": 4.981, "beta": 91.12}, "sites": [["Mn", "2e", 0, 0.1849, 0.25], ["W", "2f", 0.5, 0.6796, 0.25], ["O", "4g", 0.2497, 0.1288, 0.6057], ["O", "4g", 0.291, 0.3972, 0.0571]], "relaxed_in": "PBE0", "starting_structure": "a measured one from the Crystallography Open Database"}, "values": {"bulk_modulus_in_GPa": 135, "shear_modulus_in_GPa": 50, "Young's_modulus_in_GPa": 133}, "notes_on_the_results": {"notes": ["Elastic constants in GPa (atoms relaxed under strains of about 1%, x along a and y in the plane of a and b): C₁₁ = 207, C₁₂ = 89.7, C₁₃ = 108, C₂₂ = 175, C₂₃ = 95.4, C₃₃ = 270, C₄₄ = 61.5, C₅₅ = 68.7, C₆₆ = 25.0, C₁₅ = 8.4, C₂₅ = −4.9, C₃₅ = 15.4, C₄₆ = −12.3.", "A polycrystal, by Hill's mean: bulk modulus 135 GPa, shear modulus 49.6 GPa, Young's modulus 133 GPa, Poisson's ratio 0.34."]}, "run_times": {"this_calculation": ["PBE0 relaxation in a fixed cell for the elastic constants, 9 runs (24 atoms, 24 k-points, spin-polarised): from 7.4 min (2 steps) to 25 min (9 steps) on 16 vCPUs, summing to 2.3 h."]}}